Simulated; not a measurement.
{"formula": "YIr2O6", "space_group": "P-31m", "property": "magnetic ground state among collinear orders", "method": {"name": "r²SCAN", "program": "The DFT code, and the DFT code for spin–orbit coupling, in r²SCAN's locally collinear form", "known_error": "On insulators without a U in our tests, it told rightly whether a magnet has a net moment or is an antiferromagnet in 124 of 135, missed measured ordered moments by 0.4 μB on average, and gave an order to 9 of 22 that really have none. Its competing phases and elements may have used one too. Put on one zero, their energies agreed within 0.13 meV per atom in nine of ten, but about one magnetic run in fifty ended in another state."}, "notes": ["The moments are spins alone, and a site's is that within a sphere whose radius is about 0.4 of its atom's shortest bond. That holds only a third to three quarters of a 4d or 5d ion's spin.", "The values with spin–orbit coupling rest on a further run, with no atom moved and the spins started along c. All the others leave it out.", "The ground state's two gaps alone don't show whether spin–orbit coupling has inverted the bands.", "With spin–orbit coupling a gap in r²SCAN is usually too narrow, unless the bands are inverted, so it needn't be nearer the real one than the gap without.", "The magnetic orders were compared without spin–orbit coupling, which is strong on Ir, and can change which is lowest."], "caution": "Some of these results are doubtful; see the notes after them.", "structure": {"cell": {"a": 5.205, "c": 4.779}, "sites": [["Y", "1a", 0, 0, 0], ["Ir", "2d", "1/3", "2/3", 0.5], ["O", "6k", 0.3583, 0, 0.2785]], "relaxed_in": "r²SCAN", "starting_structure": "a calculated one from the Alexandria database"}, "values": {"magnetic_order": "antiferromagnetic", "kind_of_order_is_decided_in_this_method": true, "net_moment_μB_per_formula_unit": 0.0, "site_moments_μB": {"Ir": [0.63, -0.63], "O": [0.16, -0.16]}, "with_spin_orbit": {"sizes_of_spin_moments_μB": {"Ir": 0.55, "O": 0.14}}, "without_it_on_the_same_k_points": {"sizes_of_spin_moments_μB": {"Ir": 0.64, "O": 0.16}}, "list_of_orders": [{"order": "the ground state's order (spins opposed in none of the Ir–Ir pairs at 3.01 Å and all at 4.78 Å)", "energy_meV_per_magnetic_atom": -9.1}, {"order": "parallel spins", "energy_meV_per_magnetic_atom": 0}, {"order": "spins opposed in 2/3 of the Ir–Ir pairs at 3.01 Å and all at 4.78 Å (0.3 μB on Ir)", "energy_meV_per_magnetic_atom": 85}, {"order": "spins opposed in 1/3 of the Ir–Ir pairs at 3.01 Å and none at 4.78 Å", "energy_meV_per_magnetic_atom": 86}]}, "ground_state": {"method": "r²SCAN", "program": "The DFT code, and the DFT code for spin–orbit coupling, in r²SCAN's locally collinear form", "energy_above_hull_meV_per_atom": 70}, "notes_on_the_results": {"notes": ["By their coarse meshes of k-points, the list's energies can be several meV off.", "Spins are parallel out to 3.01 Å, and opposed in all of the Ir–Ir pairs at 4.78 Å and in none at 5.21 Å. The spins form alternating (001) layers, 4.8 Å apart.", "This is the lowest state found from nine collinear starts. The list's distances and energies, per Ir, are from rougher runs with fewer k-points, on the structure relaxed from parallel spins. With the full k-points, and relaxed only where that promised a gain, this state lies 9.0 meV per Ir below parallel spins. Relaxing this order promised next to no gain, so its structure is the one to which the parallel start relaxed. The list leaves out further states, from +88 up. In the list, the states at 0 and +86 are metals.", "Without a U, the gap in r²SCAN of a compound with moments on an open d shell can be several times too narrow.", "The two runs' gaps are 0.17 eV with the coupling and 0.37 eV without it.", "With spin–orbit coupling, Ir's spin density can point many ways within each atom, and r²SCAN has no unique form for that. The run with it takes the locally collinear form, which follows the spin's direction at each point. The gap and Ir's spin can depend strongly on that choice, and on the code. The projected form, which is the DFT code's default and takes only the spin along one axis, tends to give narrower gaps, and the multicollinear form wider ones. None is known to be the most accurate.", "The integral of the spin density's size, whatever its direction, is 2.50 μB per formula unit with the coupling and 2.92 without it."]}}